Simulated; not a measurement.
{"formula": "C6H15F4NS", "space_group": "P-1", "property": "Bader charges", "method": {"name": "r²SCAN+rVV10, with Bader's analysis of the density", "program": "our DFT code", "known_error": "In our tests on over 100 crystals, our DFT code's and VASP's mean charges of an element differed by 0.01 e in the median, and by about 0.3 e at most, in perchlorates, where our DFT code's match a calculation with all the electrons."}, "notes": ["Sites are numbered by element in the order of the structure's list, and are given only where an element's atoms differ by 0.05 e or more.", "A Bader charge is not an oxidation state: in a salt it's usually smaller, and in an alloy it also counts how the atoms share the space.", "Our own script averages the atoms' charges, and gives any maximum of the density on a bond between two like atoms of a non-metal or metalloid to those atoms.", "The remaining notes are on the crystal's structure and ground state.", "In a crystal of molecules, the gap in r²SCAN+rVV10 was typically 35 to 45% narrower than by G₀W₀ in our tests."], "values": {"mean_charges_e": {"C": 0.15, "H": 0.03, "N": -1.02, "S": 2.35, "F": -0.67}, "charges_of_unlike_sites_e": {"C1": -0.03, "C2": 0.31, "C3": 0.32, "C4": -0.02, "C5": 0.33, "C6": -0.01, "H1": 0.03, "H2": 0.0, "H3": 0.05, "H4": 0.04, "H5": 0.05, "H6": 0.01, "H7": 0.02, "H8": 0.04, "H9": 0.0, "H10": 0.06, "H11": 0.01, "H12": 0.03, "H13": 0.06, "H14": 0.03, "H15": 0.03}, "mean_basin_volumes_Å3": {"C": 8.4, "H": 6.3, "N": 8.3, "S": 9.7, "F": 14.1}}, "structure": {"cell": {"a": 6.714, "b": 7.556, "c": 9.497, "alpha": 72.99, "beta": 80.6, "gamma": 72.95}, "sites": [["C", "2i", 0.0468, 0.4317, 0.2673], ["C", "2i", 0.1108, 0.1475, 0.7323], ["C", "2i", 0.1642, 0.4676, 0.6684], ["C", "2i", 0.1809, 0.935, 0.8077], ["C", "2i", 0.2734, 0.2358, 0.9043], ["C", "2i", 0.3899, 0.3638, 0.9336], ["H", "2i", 0.0485, 0.7949, 0.2235], ["H", "2i", 0.0423, 0.4319, 0.1529], ["H", "2i", 0.0891, 0.2826, 0.3316], ["H", "2i", 0.0758, 0.8659, 0.781], ["H", "2i", 0.1061, 0.1683, 0.614], ["H", "2i", 0.118, 0.2556, 0.9653], ["H", "2i", 0.1723, 0.4939, 0.272], ["H", "2i", 0.1558, 0.4705, 0.554], ["H", "2i", 0.1711, 0.907, 0.9278], ["H", "2i", 0.2807, 0.5426, 0.6669], ["H", "2i", 0.3058, 0.5153, 0.9041], ["H", "2i", 0.3395, 0.8685, 0.769], ["H", "2i", 0.3562, 0.0867, 0.9466], ["H", "2i", 0.4086, 0.3219, 0.0517], ["H", "2i", 0.4551, 0.6524, 0.1253], ["N", "2i", 0.2459, 0.2638, 0.7472], ["S", "2i", 0.4491, 0.8643, 0.3784], ["F", "2i", 0.2206, 0.9278, 0.47], ["F", "2i", 0.3303, 0.9713, 0.2156], ["F", "2i", 0.3931, 0.6758, 0.3747], ["F", "2i", 0.4479, 0.2665, 0.4572]], "relaxed_in": "r²SCAN+rVV10", "starting_structure": "a measured one from the Crystallography Open Database"}, "ground_state": {"method": "r²SCAN+rVV10", "program": "our DFT code", "energy_above_hull_meV_per_atom": 220, "magnetic_order": "none"}, "notes_on_the_results": {"notes": ["The remaining notes are on the crystal's structure and ground state.", "Its volume ends 8% smaller than in the measured structure from which it began. The calculation leaves out thermal and zero-point expansion."]}, "run_times": {"this_property": ["Our DFT code, r²SCAN+rVV10 single point with Bader charges (54 atoms, 100 k-points): 29 s on 16 vCPUs (AMD EPYC)."]}}